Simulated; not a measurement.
{"pair": "P–La", "atomic_numbers": [15, 57], "series": ["Short-range repulsion between P and another atom", "Short-range repulsion between La and another atom"], "about": "The energy of two neutral atoms as they're pushed together, over that of the separate atoms in the same method. It sets how an ion scatters and slows in plasma etching, sputtering and implantation. Each value is that of the lowest electronic state found with the nuclei at rest. A real collision can be too fast to stay in that state, and can eject electrons, and in a solid the neighbours change the last few eV.", "method": "All-electron calculations in PySCF, spin-unrestricted, with scalar relativity (spin-free X2C), Gaussian nuclei, density fitting and no spin–orbit coupling. The basis is Dyall's uncontracted all-electron triple-zeta one, to which we added even-tempered diffuse functions, and d and f functions in its gaps. It has no counterpoise correction. Of the functionals, r²SCAN is the main one, and only ωB97M-V has a term for dispersion.", "search": "At each distance r²SCAN searched the spins and the numbers of filled σ, π, δ and φ orbitals, in the like double-zeta basis, with real orbitals and the symmetry C2v. It moved one electron at a time, tried the neighbouring distances' configurations and orbitals, and tried opposite spins on the two atoms. The other methods ranked up to twelve of its configurations within 2 eV of its lowest, in that basis. Its own lowest few and each of theirs were then run in the triple-zeta basis, where each method gives its lowest. They all start from r²SCAN's orbitals, so they can miss a state that it puts higher or lacks, as where Hartree–Fock would part the two spins further, or slide into another of the same symmetry. No solution's stability was tested, so one may be a saddle point, and too high. For each free atom, up to eight within 2 eV were run in every method. A d-block atom was also run from every high-spin filling of its s and d orbitals, and of their hybrids. Under about 100 eV, Hartree–Fock then made a like search of its own for the pair, and gives the lower of its two results. MP2 and CCSD(T) weren't run on that search's states.", "correlated_methods": "CCSD(T) is unrestricted MP2 in the triple-zeta basis, plus the difference between CCSD(T) and MP2 in the double-zeta one, without its highest empty orbitals. For the pair it's the lowest over the configurations that are lowest in r²SCAN, ωB97M-V or MP2. A run with an amplitude over 0.6 has broken down, and isn't counted, for the pair or for an atom. CCSD(T) also needs the same Hartree–Fock determinant in both bases. So under 100 eV it isn't given where a jump in the difference between their MP2 correlation energies suggests otherwise, as at about 0.2% of points. MP2 and CCSD(T) correlate the outer 16 of the 72 electrons, and are given only at distances where a gap still lies between those and the rest. In MP2 tests of four heavy pairs that freeze shallow shells, that raised the repulsion by up to 4% at 20 to 110 eV, and by up to 16% at a few eV.", "formulas": "ZBL, Kr–C and Molière aren't calculations of this pair. They're the general screened Coulomb formulas that simulators of sputtering and implantation use, with the last two on Firsov's screening length, as in SDTrimSP's manual (Mutzke et al., report IPP 2019-02).", "numerical_checks": "A sample of 89 pairs was searched again, about twice as widely. Atoms with open d shells are the hardest to search, and there is one such atom in 39 of those pairs, and two in 14. Of the sample's 1845 distances, the second search was over 0.05 eV lower at 5 (at worst by 0.08 eV, for Mg–La at 2.2 Å, or 4% of its energy of 2.11 eV), and the first at 4 (at worst by 0.12 eV, for Br–Zr at 2 Å, or 7.1% of its energy of -1.67 eV). At 24 test geometries of 12 pairs, a much finer grid, exact integrals on the same density, and dropping fewer nearly dependent functions each moved r²SCAN's repulsion by at most 0.004 eV, and at most 0.7%.", "lab_check": "This sort of pair hasn't been checked against measurements, which we have only for pairs of noble gases. Pairs of noble gases missed our check against 26 curves of 14 pairs, which were fitted to the scattering of fast beams between 1954 and 1974, and mostly come from one review (Leonas, Sov. Phys. Usp. 15, 266 (1973)). At the middles of those curves, from 0.4 to 78 eV, r²SCAN's closest approach is off by a mean 5.4% (the mark was 5%, the signed mean is +3.7% and the worst 13%), CCSD(T)'s by 5.4% and the ZBL formula's by 9.7%. In its changes between pairs, of a mean 0.61 Å, r²SCAN is off by 21% (the mark was a third), with the right sign in 219 of the 222 over 0.1 Å.", "doubts": ["CCSD(T) puts the free La atom's configuration that is lowest in r²SCAN 0.4 eV over another. So the two methods' curves end in unlike atoms, and r²SCAN's last few eV are less sure, as are the formulas' errors against them.", "Some of these results are doubtful; see the notes after them."], "free_atoms_in_r²SCAN": {"P": {"spin": 3, "highest_filled_level_eV": -6.68}, "La": {"spin": 3, "highest_filled_level_eV": -2.94, "spin_in_other_methods": {"LDA": 1, "PBE0": 1, "ωB97M-V": 1, "MP2": 1, "CCSD(T)": 1}}}, "energies_eV": [{"distance_Å": 0.25, "r²SCAN": 8789.2, "LDA": 8768.7, "PBE0": 8786.8, "ωB97M-V": 8791.1, "Hartree–Fock": 8807.8, "ZBL": 8979.4, "Kr–C": 8687.1, "Molière": 8705.3}, {"distance_Å": 0.3, "r²SCAN": 5825.5, "LDA": 5807.4, "PBE0": 5823.6, "ωB97M-V": 5827.7, "Hartree–Fock": 5844.2, "ZBL": 5825.7, "Kr–C": 5662.1, "Molière": 5879.5}, {"distance_Å": 0.35, "r²SCAN": 3928.5, "LDA": 3913.0, "PBE0": 3926.5, "ωB97M-V": 3929.8, "Hartree–Fock": 3944.6, "ZBL": 3944.9, "Kr–C": 3843.4, "Molière": 4155.5}, {"distance_Å": 0.4, "r²SCAN": 2742.5, "LDA": 2728.9, "PBE0": 2741.3, "ωB97M-V": 2744.0, "Hartree–Fock": 2758.9, "ZBL": 2762.2, "Kr–C": 2691.2, "Molière": 3032.2}, {"distance_Å": 0.45, "r²SCAN": 1986.3, "LDA": 1974.0, "PBE0": 1985.6, "ωB97M-V": 1987.9, "Hartree–Fock": 2002.8, "ZBL": 1986.8, "Kr–C": 1931.9, "Molière": 2264.0}, {"distance_Å": 0.5, "r²SCAN": 1483.7, "LDA": 1472.9, "PBE0": 1483.3, "ωB97M-V": 1485.1, "Hartree–Fock": 1499.7, "MP2": 1495.7, "CCSD(T)": 1496.6, "ZBL": 1460.8, "Kr–C": 1415.8, "Molière": 1719.3}, {"distance_Å": 0.6, "r²SCAN": 864.8, "LDA": 855.7, "PBE0": 864.8, "ωB97M-V": 866.0, "Hartree–Fock": 880.3, "MP2": 874.5, "CCSD(T)": 875.6, "ZBL": 831.8, "Kr–C": 799.4, "Molière": 1027.8}, {"distance_Å": 0.7, "r²SCAN": 518.2, "LDA": 511.1, "PBE0": 518.6, "ωB97M-V": 519.4, "Hartree–Fock": 532.0, "MP2": 525.9, "CCSD(T)": 526.9, "ZBL": 499.0, "Kr–C": 475.4, "Molière": 634.9}, {"distance_Å": 0.8, "r²SCAN": 330.0, "LDA": 324.4, "PBE0": 330.7, "ωB97M-V": 331.2, "Hartree–Fock": 342.2, "MP2": 336.5, "CCSD(T)": 337.3, "ZBL": 311.2, "Kr–C": 293.9, "Molière": 401.0}, {"distance_Å": 0.9, "r²SCAN": 223.7, "LDA": 219.4, "PBE0": 224.5, "ωB97M-V": 224.8, "Hartree–Fock": 234.2, "MP2": 229.2, "CCSD(T)": 229.9, "ZBL": 200.0, "Kr–C": 187.2, "Molière": 257.5}, {"distance_Å": 1.0, "r²SCAN": 154.3, "LDA": 150.3, "PBE0": 154.6, "ωB97M-V": 154.9, "Hartree–Fock": 163.1, "MP2": 158.3, "CCSD(T)": 158.8, "ZBL": 131.7, "Kr–C": 121.9, "Molière": 167.5}, {"distance_Å": 1.1, "r²SCAN": 105.1, "LDA": 101.6, "PBE0": 105.3, "ωB97M-V": 105.5, "Hartree–Fock": 112.9, "MP2": 108.3, "CCSD(T)": 108.8, "ZBL": 88.55, "Kr–C": 80.71, "Molière": 110.0}, {"distance_Å": 1.2, "r²SCAN": 70.6, "LDA": 67.54, "PBE0": 70.7, "ωB97M-V": 70.9, "Hartree–Fock": 77.35, "MP2": 73.21, "CCSD(T)": 73.75, "ZBL": 60.66, "Kr–C": 54.17, "Molière": 72.88}, {"distance_Å": 1.3, "r²SCAN": 46.37, "LDA": 43.84, "PBE0": 46.54, "ωB97M-V": 46.77, "Hartree–Fock": 52.01, "MP2": 48.6, "CCSD(T)": 49.03, "ZBL": 42.25, "Kr–C": 36.73, "Molière": 48.62}, {"distance_Å": 1.4, "r²SCAN": 29.6, "LDA": 27.36, "PBE0": 29.78, "ωB97M-V": 29.79, "Hartree–Fock": 34.71, "MP2": 31.28, "CCSD(T)": 31.67, "ZBL": 29.87, "Kr–C": 25.12, "Molière": 32.62}, {"distance_Å": 1.5, "r²SCAN": 18.3, "LDA": 16.11, "PBE0": 18.3, "ωB97M-V": 18.1, "Hartree–Fock": 22.94, "MP2": 19.44, "CCSD(T)": 19.77, "ZBL": 21.42, "Kr–C": 17.29, "Molière": 22.01}, {"distance_Å": 1.6, "r²SCAN": 10.67, "LDA": 8.61, "PBE0": 10.53, "ωB97M-V": 10.24, "Hartree–Fock": 14.72, "MP2": 11.46, "CCSD(T)": 11.79, "ZBL": 15.56, "Kr–C": 11.97, "Molière": 14.91}, {"distance_Å": 1.8, "r²SCAN": 1.783, "LDA": 0.174, "PBE0": 1.658, "ωB97M-V": 1.43, "Hartree–Fock": 5.501, "MP2": 2.197, "CCSD(T)": 2.654, "ZBL": 8.501, "Kr–C": 5.812, "Molière": 6.921}, {"distance_Å": 2.0, "r²SCAN": -2.293, "LDA": -3.606, "PBE0": -2.321, "ωB97M-V": -2.401, "Hartree–Fock": 1.274, "MP2": -1.933, "CCSD(T)": -1.467, "ZBL": 4.829, "Kr–C": 2.862, "Molière": 3.253}, {"distance_Å": 2.2, "r²SCAN": -3.844, "LDA": -5.021, "PBE0": -3.819, "ωB97M-V": -3.764, "Hartree–Fock": -0.467, "MP2": -3.643, "CCSD(T)": -3.148, "ZBL": 2.831, "Kr–C": 1.424, "Molière": 1.545}], "closest_approach": {"about": "The turning point of a head-on collision with that energy in the centre-of-mass frame, by interpolating each method's energies.", "values": [{"energy_eV": 1, "distance_Å": {"r²SCAN": 1.828, "LDA": 1.771, "PBE0": 1.824, "ωB97M-V": 1.816, "Hartree–Fock": 2.021, "MP2": 1.843, "CCSD(T)": 1.862, "ZBL": 2.618, "Kr–C": 2.302, "Molière": 2.318}, "formulas'_errors_in_%_of_r²SCAN's_distance": {"ZBL": 43.2, "Kr–C": 25.9, "Molière": 26.8}, "of_the_methods_but_Hartree–Fock": {"spread_in_%_of_r²SCAN's_distance": 5.0, "against_ZBL": "all stop the atoms closer together"}}, {"energy_eV": 3, "distance_Å": {"r²SCAN": 1.761, "LDA": 1.714, "PBE0": 1.757, "ωB97M-V": 1.749, "Hartree–Fock": 1.899, "MP2": 1.774, "CCSD(T)": 1.789, "ZBL": 2.178, "Kr–C": 1.987, "Molière": 2.022}, "formulas'_errors_in_%_of_r²SCAN's_distance": {"ZBL": 23.7, "Kr–C": 12.8, "Molière": 14.8}, "of_the_methods_but_Hartree–Fock": {"spread_in_%_of_r²SCAN's_distance": 4.3, "against_ZBL": "all stop the atoms closer together"}}, {"energy_eV": 10, "distance_Å": {"r²SCAN": 1.611, "LDA": 1.578, "PBE0": 1.608, "ωB97M-V": 1.604, "Hartree–Fock": 1.683, "MP2": 1.623, "CCSD(T)": 1.629, "ZBL": 1.745, "Kr–C": 1.649, "Molière": 1.704}, "formulas'_errors_in_%_of_r²SCAN's_distance": {"ZBL": 8.3, "Kr–C": 2.4, "Molière": 5.8}, "of_the_methods_but_Hartree–Fock": {"spread_in_%_of_r²SCAN's_distance": 3.2, "against_ZBL": "all stop the atoms closer together"}}, {"energy_eV": 30, "distance_Å": {"r²SCAN": 1.397, "LDA": 1.381, "PBE0": 1.398, "ωB97M-V": 1.399, "Hartree–Fock": 1.436, "MP2": 1.409, "CCSD(T)": 1.412, "ZBL": 1.399, "Kr–C": 1.353, "Molière": 1.421}, "formulas'_errors_in_%_of_r²SCAN's_distance": {"ZBL": 0.1, "Kr–C": -3.2, "Molière": 1.7}, "of_the_methods_but_Hartree–Fock": {"spread_in_%_of_r²SCAN's_distance": 2.2, "against_ZBL": "they disagree on the sign"}}, {"energy_eV": 100, "distance_Å": {"r²SCAN": 1.113, "LDA": 1.104, "PBE0": 1.113, "ωB97M-V": 1.114, "Hartree–Fock": 1.133, "MP2": 1.121, "CCSD(T)": 1.122, "ZBL": 1.069, "Kr–C": 1.048, "Molière": 1.123}, "formulas'_errors_in_%_of_r²SCAN's_distance": {"ZBL": -3.9, "Kr–C": -5.9, "Molière": 0.9}, "of_the_methods_but_Hartree–Fock": {"spread_in_%_of_r²SCAN's_distance": 1.6, "against_ZBL": "all stop the atoms farther apart"}}, {"energy_eV": 300, "distance_Å": {"r²SCAN": 0.823, "LDA": 0.819, "PBE0": 0.824, "ωB97M-V": 0.824, "Hartree–Fock": 0.833, "MP2": 0.829, "CCSD(T)": 0.829, "ZBL": 0.808, "Kr–C": 0.796, "Molière": 0.865}, "formulas'_errors_in_%_of_r²SCAN's_distance": {"ZBL": -1.9, "Kr–C": -3.4, "Molière": 5.1}, "of_the_methods_but_Hartree–Fock": {"spread_in_%_of_r²SCAN's_distance": 1.3, "against_ZBL": "all stop the atoms farther apart"}}, {"energy_eV": 1000, "distance_Å": {"r²SCAN": 0.572, "LDA": 0.571, "PBE0": 0.572, "ωB97M-V": 0.573, "Hartree–Fock": 0.575, "MP2": 0.574, "CCSD(T)": 0.575, "ZBL": 0.566, "Kr–C": 0.56, "Molière": 0.606}, "formulas'_errors_in_%_of_r²SCAN's_distance": {"ZBL": -1.1, "Kr–C": -2.2, "Molière": 5.8}, "of_the_methods_but_Hartree–Fock": {"spread_in_%_of_r²SCAN's_distance": 0.7, "against_ZBL": "all stop the atoms farther apart"}}, {"energy_eV": 3000, "distance_Å": {"r²SCAN": 0.387, "LDA": 0.3863, "PBE0": 0.3869, "ωB97M-V": 0.3871, "Hartree–Fock": 0.3878, "ZBL": 0.388, "Kr–C": 0.3843, "Molière": 0.4018}, "formulas'_errors_in_%_of_r²SCAN's_distance": {"ZBL": 0.3, "Kr–C": -0.7, "Molière": 3.8}, "of_the_methods_but_Hartree–Fock": {"spread_in_%_of_r²SCAN's_distance": 0.2, "against_ZBL": "all stop the atoms closer together"}}]}, "momentum_transfer_cross_section": {"about": "The classical scattering integral of 1 − cos θ over the impact area, at that energy in the centre-of-mass frame, by our own quadrature. A calculated curve counts only where it's positive, so the pair's attraction is left out. The nuclear stopping is the energy that the moving atom loses to one at rest, integrated over the impact area, and so is that area times half its loss in a head-on collision. It's for the elements' mean masses, and leaves out electronic stopping.", "values": [{"energy_eV": 100, "area_Å²": {"r²SCAN": 4.58, "LDA": 4.51, "PBE0": 4.59, "ωB97M-V": 4.6, "Hartree–Fock": 4.74, "MP2": 4.66, "CCSD(T)": 4.67, "ZBL": 4.23, "Kr–C": 4.05, "Molière": 4.59}, "formulas'_errors_in_%_of_r²SCAN's_area": {"ZBL": -7.7, "Kr–C": -11.7, "Molière": 0.1}, "nuclear_stopping": {"P on La": {"energy_in_the_laboratory_eV": 122, "eV_Å²": {"r²SCAN": 167.0, "ZBL": 154.0}}, "La on P": {"energy_in_the_laboratory_eV": 548, "eV_Å²": {"r²SCAN": 749.0, "ZBL": 692.0}}}}, {"energy_eV": 300, "area_Å²": {"r²SCAN": 2.7, "LDA": 2.67, "PBE0": 2.7, "ωB97M-V": 2.71, "Hartree–Fock": 2.77, "MP2": 2.74, "CCSD(T)": 2.74, "ZBL": 2.49, "Kr–C": 2.41, "Molière": 2.83}, "formulas'_errors_in_%_of_r²SCAN's_area": {"ZBL": -7.7, "Kr–C": -10.6, "Molière": 4.8}, "nuclear_stopping": {"P on La": {"energy_in_the_laboratory_eV": 367, "eV_Å²": {"r²SCAN": 295.0, "ZBL": 272.0}}, "La on P": {"energy_in_the_laboratory_eV": 1645, "eV_Å²": {"r²SCAN": 1320.0, "ZBL": 1220.0}}}}, {"energy_eV": 1000, "area_Å²": {"r²SCAN": 1.32, "LDA": 1.31, "PBE0": 1.32, "ωB97M-V": 1.32, "Hartree–Fock": 1.33, "MP2": 1.33, "CCSD(T)": 1.33, "ZBL": 1.28, "Kr–C": 1.24, "Molière": 1.47}, "formulas'_errors_in_%_of_r²SCAN's_area": {"ZBL": -3.0, "Kr–C": -5.5, "Molière": 12.0}, "nuclear_stopping": {"P on La": {"energy_in_the_laboratory_eV": 1223, "eV_Å²": {"r²SCAN": 480.0, "ZBL": 465.0}}, "La on P": {"energy_in_the_laboratory_eV": 5485, "eV_Å²": {"r²SCAN": 2150.0, "ZBL": 2090.0}}}}, {"energy_eV": 3000, "area_Å²": {"r²SCAN": 0.632, "LDA": 0.629, "PBE0": 0.632, "ωB97M-V": 0.633, "Hartree–Fock": 0.636, "ZBL": 0.628, "Kr–C": 0.616, "Molière": 0.701}, "formulas'_errors_in_%_of_r²SCAN's_area": {"ZBL": -0.6, "Kr–C": -2.5, "Molière": 10.9}, "nuclear_stopping": {"P on La": {"energy_in_the_laboratory_eV": 3669, "eV_Å²": {"r²SCAN": 692.0, "ZBL": 688.0}}, "La on P": {"energy_in_the_laboratory_eV": 16454, "eV_Å²": {"r²SCAN": 3100.0, "ZBL": 3080.0}}}}]}, "electronic_states": {"about": "In r²SCAN. The screening is the energy as a share of the bare nuclei's repulsion. The spin is the excess of electrons with one spin over those with the other, or 2S. Where S² is well over S(S + 1), the determinant mixes several spin states, and its spin needn't be the true ground state's. Other methods' spins are given where their lowest configuration's differs. A dipole is positive if the second atom's end is. The next configuration's energy is over the lowest's, and is given only where one that was run lies within 1 eV. It has to differ in its numbers of σ, π, δ or φ electrons, or of doubly filled orbitals.", "values": [{"distance_Å": 0.25, "screening": 0.178, "electrons": "27 σ, 30 π, 12 δ, 3 φ", "spin": 4, "S²": 6.0, "highest_filled_level_eV": -3.71, "dipole_D": 0.53, "starts_tried": 24}, {"distance_Å": 0.3, "screening": 0.142, "electrons": "26 σ, 32 π, 12 δ, 2 φ", "spin": 0, "S²": 1.0, "highest_filled_level_eV": -3.33, "dipole_D": -5.32, "spin_in_other_methods": {"LDA": 2, "PBE0": 2, "ωB97M-V": 2, "Hartree–Fock": 4}, "next_configuration_eV": 0.18, "starts_tried": 27}, {"distance_Å": 0.35, "screening": 0.112, "electrons": "28 σ, 32 π, 12 δ", "spin": 0, "S²": 0.0, "highest_filled_level_eV": -3.6, "dipole_D": -5.22, "starts_tried": 17}, {"distance_Å": 0.4, "screening": 0.0891, "electrons": "28 σ, 32 π, 12 δ", "spin": 0, "S²": 0.0, "highest_filled_level_eV": -3.75, "dipole_D": -5.09, "next_configuration_eV": 0.98, "starts_tried": 14}, {"distance_Å": 0.45, "screening": 0.0726, "electrons": "28 σ, 32 π, 12 δ", "spin": 0, "S²": 0.0, "highest_filled_level_eV": -3.73, "dipole_D": -4.88, "spin_in_other_methods": {"PBE0": 2, "Hartree–Fock": 2}, "next_configuration_eV": 0.0, "starts_tried": 15}, {"distance_Å": 0.5, "screening": 0.0603, "electrons": "30 σ, 30 π, 12 δ", "spin": 2, "S²": 2.01, "highest_filled_level_eV": -4.26, "dipole_D": -1.71, "spin_in_other_methods": {"MP2": 0, "CCSD(T)": 0}, "starts_tried": 11}, {"distance_Å": 0.6, "screening": 0.0421, "electrons": "30 σ, 30 π, 12 δ", "spin": 2, "S²": 2.01, "highest_filled_level_eV": -4.07, "dipole_D": 1.13, "starts_tried": 16}, {"distance_Å": 0.7, "screening": 0.0295, "electrons": "30 σ, 30 π, 12 δ", "spin": 2, "S²": 2.01, "highest_filled_level_eV": -4.16, "dipole_D": 3.27, "starts_tried": 17}, {"distance_Å": 0.8, "screening": 0.0214, "electrons": "30 σ, 30 π, 12 δ", "spin": 2, "S²": 2.01, "highest_filled_level_eV": -4.12, "dipole_D": 4.62, "starts_tried": 19}, {"distance_Å": 0.9, "screening": 0.0164, "electrons": "30 σ, 30 π, 12 δ", "spin": 2, "S²": 2.01, "highest_filled_level_eV": -3.44, "dipole_D": 4.92, "next_configuration_eV": 0.77, "starts_tried": 23}, {"distance_Å": 1.0, "screening": 0.0125, "electrons": "30 σ, 32 π, 10 δ", "spin": 2, "S²": 2.01, "highest_filled_level_eV": -4.04, "dipole_D": 3.18, "next_configuration_eV": 0.7, "starts_tried": 21}, {"distance_Å": 1.1, "screening": 0.00939, "electrons": "30 σ, 32 π, 10 δ", "spin": 2, "S²": 2.01, "highest_filled_level_eV": -2.73, "dipole_D": 2.98, "next_configuration_eV": 0.61, "starts_tried": 19}, {"distance_Å": 1.2, "screening": 0.00688, "electrons": "30 σ, 32 π, 10 δ", "spin": 2, "S²": 2.01, "highest_filled_level_eV": -2.14, "dipole_D": 3.04, "next_configuration_eV": 0.4, "starts_tried": 48}, {"distance_Å": 1.3, "screening": 0.0049, "electrons": "31 σ, 32 π, 9 δ", "spin": 2, "S²": 2.0, "highest_filled_level_eV": -2.78, "dipole_D": 2.1, "next_configuration_eV": 0.16, "starts_tried": 45}, {"distance_Å": 1.4, "screening": 0.00337, "electrons": "31 σ, 32 π, 9 δ", "spin": 2, "S²": 2.0, "highest_filled_level_eV": -2.66, "dipole_D": 2.93, "spin_in_other_methods": {"LDA": 0, "PBE0": 0, "ωB97M-V": 0, "MP2": 0, "CCSD(T)": 0}, "next_configuration_eV": 0.07, "starts_tried": 45}, {"distance_Å": 1.5, "screening": 0.00223, "electrons": "32 σ, 32 π, 8 δ", "spin": 0, "S²": 0.74, "highest_filled_level_eV": -2.86, "dipole_D": 3.13, "spin_in_other_methods": {"Hartree–Fock": 2}, "next_configuration_eV": 0.12, "starts_tried": 44}, {"distance_Å": 1.6, "screening": 0.00139, "electrons": "32 σ, 32 π, 8 δ", "spin": 0, "S²": 0.52, "highest_filled_level_eV": -2.81, "dipole_D": 2.55, "spin_in_other_methods": {"Hartree–Fock": 2}, "next_configuration_eV": 0.18, "starts_tried": 41}, {"distance_Å": 1.8, "screening": 0.000261, "electrons": "32 σ, 32 π, 8 δ", "spin": 0, "S²": 0.04, "highest_filled_level_eV": -2.82, "dipole_D": 3.92, "next_configuration_eV": 0.4, "starts_tried": 39}, {"distance_Å": 2.0, "screening": -0.000372, "electrons": "32 σ, 32 π, 8 δ", "spin": 0, "S²": 0.0, "highest_filled_level_eV": -3.22, "dipole_D": 5.74, "next_configuration_eV": 0.68, "starts_tried": 39}, {"distance_Å": 2.2, "screening": -0.000687, "electrons": "32 σ, 32 π, 8 δ", "spin": 0, "S²": 0.0, "highest_filled_level_eV": -3.51, "dipole_D": 7.12, "spin_in_other_methods": {"Hartree–Fock": 2}, "next_configuration_eV": 0.76, "starts_tried": 38}]}, "convergence_with_the_basis": [{"distance_Å": 0.4, "r²SCAN_eV": {"double_zeta": 2776.6, "triple_zeta": 2742.5, "quadruple_zeta": 2733.3}, "triple_over_quadruple_in_%": 0.3}, {"distance_Å": 0.8, "r²SCAN_eV": {"double_zeta": 336.8, "triple_zeta": 330.0, "quadruple_zeta": 329.0}, "triple_over_quadruple_in_%": 0.3}, {"distance_Å": 1.4, "r²SCAN_eV": {"double_zeta": 30.18, "triple_zeta": 29.6, "quadruple_zeta": 29.44}, "triple_over_quadruple_in_%": 0.5}, {"distance_Å": 1.8, "r²SCAN_eV": {"double_zeta": 1.955, "triple_zeta": 1.783, "quadruple_zeta": 1.748}, "triple_over_quadruple_in_%": 2.0}], "against_VASP": {"about": "How close VASP's PAW files can come. These are other runs than those above: r²SCAN without spin and with Fermi smearing of 0.3 eV, for the pair and its atoms, so that both codes treat spin and occupations alike. The values are free energies. VASP had its PBE-made files, a cubic box of 11 Å and the stated cutoff. Its error is against PySCF with all electrons, and includes those of its frozen cores, its overlapping spheres, its cutoff and its box, and that of PySCF's basis. The box's reached 3.5% in tests with Cs, at 3 eV. VASP's error is given as a percentage only where the all-electron repulsion is over 3 eV. A null is a run that didn't converge or finish, as VASP's may not where its spheres overlap far.", "values": [{"distance_Å": 0.9, "all_electrons_eV": 222.8, "VASP_eV": {"P and La_s at 400 eV": 122.1, "P and La at 400 eV": 190.9, "P_h and La_GW at 900 eV": 200.3}, "error_in_%": {"P and La_s at 400 eV": -45.2, "P and La at 400 eV": -14.3, "P_h and La_GW at 900 eV": -10.1}}, {"distance_Å": 1.0, "all_electrons_eV": 153.3, "VASP_eV": {"P and La_s at 400 eV": 88.27, "P and La at 400 eV": 140.3, "P_h and La_GW at 900 eV": 145.6}, "error_in_%": {"P and La_s at 400 eV": -42.4, "P and La at 400 eV": -8.5, "P_h and La_GW at 900 eV": -5.0}}, {"distance_Å": 1.1, "all_electrons_eV": 104.0, "VASP_eV": {"P and La_s at 400 eV": 64.48, "P and La at 400 eV": 99.49, "P_h and La_GW at 900 eV": 101.6}, "error_in_%": {"P and La_s at 400 eV": -38.0, "P and La at 400 eV": -4.4, "P_h and La_GW at 900 eV": -2.3}}, {"distance_Å": 1.2, "all_electrons_eV": 69.41, "VASP_eV": {"P and La_s at 400 eV": 47.17, "P and La at 400 eV": 67.47, "P_h and La_GW at 900 eV": 68.45}, "error_in_%": {"P and La_s at 400 eV": -32.0, "P and La at 400 eV": -2.8, "P_h and La_GW at 900 eV": -1.4}}, {"distance_Å": 1.3, "all_electrons_eV": 45.22, "VASP_eV": {"P and La_s at 400 eV": 34.12, "P and La at 400 eV": 44.0, "P_h and La_GW at 900 eV": 44.74}, "error_in_%": {"P and La_s at 400 eV": -24.6, "P and La at 400 eV": -2.7, "P_h and La_GW at 900 eV": -1.1}}, {"distance_Å": 1.4, "all_electrons_eV": 28.57, "VASP_eV": {"P and La_s at 400 eV": 24.03, "P and La at 400 eV": 27.66, "P_h and La_GW at 900 eV": 28.3}, "error_in_%": {"P and La_s at 400 eV": -15.9, "P and La at 400 eV": -3.2, "P_h and La_GW at 900 eV": -0.9}}, {"distance_Å": 1.5, "all_electrons_eV": 17.19, "VASP_eV": {"P and La_s at 400 eV": 16.12, "P and La at 400 eV": 16.59, "P_h and La_GW at 900 eV": 17.07}, "error_in_%": {"P and La_s at 400 eV": -6.2, "P and La at 400 eV": -3.5, "P_h and La_GW at 900 eV": -0.7}}, {"distance_Å": 1.6, "all_electrons_eV": 9.452, "VASP_eV": {"P and La_s at 400 eV": 9.919, "P and La at 400 eV": 9.119, "P_h and La_GW at 900 eV": 9.407}, "error_in_%": {"P and La_s at 400 eV": 4.9, "P and La at 400 eV": -3.5, "P_h and La_GW at 900 eV": -0.5}}, {"distance_Å": 1.8, "all_electrons_eV": 0.591, "VASP_eV": {"P and La_s at 400 eV": 1.406, "P and La at 400 eV": 0.524, "P_h and La_GW at 900 eV": 0.601}}, {"distance_Å": 2.0, "all_electrons_eV": -3.42, "VASP_eV": {"P and La_s at 400 eV": -3.078, "P and La at 400 eV": -3.417, "P_h and La_GW at 900 eV": -3.387}}, {"distance_Å": 2.2, "all_electrons_eV": -4.97, "VASP_eV": {"P and La_s at 400 eV": -4.845, "P and La at 400 eV": -4.934, "P_h and La_GW at 900 eV": -4.914}}]}, "notes_on_the_results": {"doubts": ["At 1.6 Å a coupled-cluster amplitude is over 0.25, so one determinant describes the pair poorly, and MP2 and CCSD(T) are less sure there."]}, "run_times": ["a free atom's levels in PySCF, in r²SCAN and then Hartree–Fock, to choose its frozen core, 2 runs (1 atoms): 3 to 38 s each on 16 vCPUs (AMD EPYC).", "all-electron runs of a free atom in PySCF: a search of its configurations in r²SCAN, and then LDA, PBE0, ωB97M-V, Hartree–Fock, MP2 and CCSD(T), 2 runs (1 atoms): 6 to 1,109 s each on 16 vCPUs (AMD EPYC, Intel Xeon).", "all-electron runs of the pair at each distance in PySCF: a search of its configurations in r²SCAN, and then LDA, PBE0, ωB97M-V, Hartree–Fock, MP2 and CCSD(T) (2 atoms): 4,110 s on 32 vCPUs (AMD EPYC).", "a search of the pair's configurations, in all-electron Hartree–Fock in PySCF (2 atoms): 2,708 s on 16 vCPUs (Intel Xeon).", "all-electron runs of a free atom in PySCF, from each high-spin filling of its s and d orbitals: r²SCAN, LDA, PBE0, ωB97M-V, Hartree–Fock, MP2 and CCSD(T) (1 atoms): 570 s on 16 vCPUs (AMD EPYC).", "all-electron r²SCAN single points without spin in PySCF, of the pair and its atoms (2 atoms): 141 s on 16 vCPUs (AMD EPYC)."]}